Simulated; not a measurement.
{"formula": "Cd3AsBrCl2", "space_group": "Pm", "property": "effective masses", "method": {"name": "r²SCAN+rVV10 without spin–orbit coupling or phonons, as the bare bands' conductivity masses, averaged over each edge's carriers at 300 K", "program": "The DFT code and BoltzTraP2 26.3.1", "known_error": "In our tests against HSE06 with spin–orbit coupling, r²SCAN's mean masses were 8% off for the electrons of 12 semiconductors and 13% off for the holes of nine, which were mostly too light."}, "notes": ["A carrier's mass is the harmonic mean over directions.", "The distance to the next band is the least at one k-point, among the states within 0.1 eV of the edge.", "The remaining notes are on the crystal's structure and ground state.", "The gap in r²SCAN+rVV10 is typically 20 to 30% too narrow, by our tests."], "caution": "The crystal's structure or ground state is in some doubt; see the notes after the results.", "structure": {"cell": {"a": 6.84, "b": 4.517, "c": 7.06, "beta": 74.53}, "sites": [["Cd", "1a", 0, 0, 0], ["Cd", "1a", 0.5607, 0, 0.8138], ["Cd", "1b", 0.1896, 0.5, 0.538], ["As", "1a", 0.2611, 0, 0.668], ["Br", "1b", 0.1252, 0.5, 0.1769], ["Cl", "1a", 0.6282, 0, 0.1494], ["Cl", "1b", 0.7689, 0.5, 0.7099]], "relaxed_in": "r²SCAN+rVV10", "starting_structure": "a calculated one, made by putting other elements into a structure from the Materials Project or the Crystallography Open Database and relaxing it with the learned potential PET-OMat"}, "values": {"electron_mass_mₑ": 0.21, "electron_masses_by_direction_mₑ": {"along b": 0.16, "at 6° from c": 0.21, "at 6° from the normal to the bc plane": 0.26}, "electron_density_of_states_mass_mₑ": 0.2, "effective_density_of_conduction_states_at_300_K_per_cm3": 2.3e+18, "conduction_bottom_at": "Γ", "distance_to_the_next_conduction_band_eV": 1.3, "hole_mass_mₑ": 0.39, "hole_masses_by_direction_mₑ": {"along b": 0.14, "at 11° from c": 2.2, "at 11° from the normal to the bc plane": 5.0}, "hole_density_of_states_mass_mₑ": 1.0, "effective_density_of_valence_states_at_300_K_per_cm3": 2.5e+19, "valence_top_at": "Γ", "distance_to_the_next_valence_band_eV": 0.5}, "ground_state": {"method": "r²SCAN+rVV10", "program": "dft", "energy_above_hull_meV_per_atom": 68, "magnetic_order": "none"}, "notes_on_the_results": {"notes": ["The remaining notes are on the crystal's structure and ground state.", "The crystal's relaxation moved far from the starting structure."]}, "run_times": {"this_property": ["r²SCAN+rVV10 single point with band energies (7 atoms, 48 k-points, bands at 75 k-points): 31 s on 4 vCPUs (Intel Xeon).", "r²SCAN+rVV10 single point with band energies, 5 runs (7 atoms, 48 k-points): from 14 s (bands at 140 k-points) to 21 s (bands at 320 k-points) on 16 vCPUs (Intel Xeon), summing to 85 s.", "BoltzTraP2, band interpolation and Boltzmann transport (7 atoms, 2 bands, 621 irreducible k-points): 27 s on 4 vCPUs (AMD EPYC).", "Together these used 27 vCPU-minutes."]}}